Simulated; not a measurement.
{"material": "amorphous Ta₅₃Ti₄₇ oxide", "family": "amorphous high-κ oxides", "design": {"base": "Ta", "second": "Ti", "second_percent": 47, "third": null, "third_percent": 0, "fourth": null, "fourth_percent": 0, "nitrogen": 0}, "nominal_atomic_percent": {"O": 69.37, "Ta": 16.23, "Ti": 14.4}, "method": "One cell of this glass, which learned potentials quenched from the melt and DFT then relaxed. One cell's values scatter about the glass's. Springs kept the hot anions from pairing. So fast a quench leaves more disorder than a real glass has, and the composition may really crystallise or unmix. VASP then calculated the cells in r²SCAN+rVV10 at one k-point, without spin. A cell counts as relaxed if no force is over 0.15 eV/Å. A learned potential proposes how the ions follow a strain or a field, and directions in which it slides are pinned. That can leave one cell's modulus a fifth too high. The moduli are Voigt's averages, an upper bound. Neighbours are counted within 1.32 times the cation's usual distance to its three nearest anions, and their means are over the cations. The mean bond length averages each kind of bond's median. The formation energy is from the elements' crystals and molecules, whose runs had their own cutoff and k-meshes, with no correction. The electrons' responses are plain r²SCAN's. The spectrum is of independent electrons on a finer mesh, with the empty bands raised by HSE06's shift. Tauc's line is fitted where α is 30,000 to 200,000 per cm, and no gap is given where it ends well below the cells' lowest transitions. The index is at 633 nm, from ε∞ in a finite field, with that spectrum's dispersion.", "check_against_measurements": {"summary": "Against measurements on dense films and bulk glasses of oxides and oxynitrides, this method's mean error, and its root-mean-square error in a change, were: density 1% low and 5% (45 cases); Young's modulus 18% low and 21% (29 cases); index 1% high and 3% (34 cases); dielectric constant κ 3% low and 37% (76 cases); Tauc gap 13% low and 23% (31 cases, and 1 with no value). Over amorphous materials of all sorts, they were 1% high and 2% for 50 bond lengths, and 1% high and 13% for 53 coordination numbers. No formation energy or thermal conductivity was compared.", "properties": {"density": {"bar": "met", "least_change_taken_as_resolved": "12%"}, "Young's modulus": {"bar": "missed, with an error in a change of 21% (23% among films), against a bar of 11% and 64% for predicting no change", "least_change_taken_as_resolved": "26%"}, "refractive index": {"bar": "missed, with an error in a change of 4.1% among films, against a bar of 3.5% and 19% for predicting no change", "least_change_taken_as_resolved": "7%"}, "dielectric constant κ": {"bar": "missed, with an error in a change of 37% (45% among films), against a bar of 15% and 90% for predicting no change", "least_change_taken_as_resolved": "57%"}, "Tauc gap": {"bar": "missed, with an error in a change of 23%, against a bar of 9% and 39% for predicting no change", "least_change_taken_as_resolved": "26%"}, "mean bond length": {"bar": "missed, with an error in a change of 2.7% among films, against a bar of 2% and 22% for predicting no change", "least_change_taken_as_resolved": "4%"}, "mean coordination number": {"bar": "missed, with an error in a change of 13% (15% among films), against a bar of 10% and 69% for predicting no change", "least_change_taken_as_resolved": "17%"}}}, "atoms_in_the_cell": {"O": 68, "Ta": 16, "Ti": 14}, "density_g_per_cm3": 6.177, "youngs_modulus_gpa": 85.233, "mean_coordination": 5.667, "mean_bond_length_angstrom": 1.956, "formation_energy_ev_per_atom": -3.128, "static_dielectric_constant": 22.718, "refractive_index": 2.23, "tauc_gap_ev": 4.165, "bulk_modulus_gpa": 65.645, "shear_modulus_gpa": 33.201, "electronic_dielectric_constant": 4.729, "hse06_gap_between_levels_at_gamma_ev": 4.295, "failures": [], "structure_from_the_learned_potential": {"cubic_cell_side_angstrom": 10.819, "positions_angstrom": {"O": [[2.314, 7.464, 4.121], [5.376, 0.249, 5.43], [1.972, 8.697, 0.984], [0.726, 8.223, 9.621], [1.574, 6.53, 2.003], [3.544, 2.735, 9.628], [9.343, 8.275, 0.584], [8.278, 1.048, 10.143], [5.49, 0.441, 2.44], [4.19, 6.513, 2.143], [10.764, 10.466, 3.589], [2.048, 6.657, 7.461], [8.207, 5.852, 1.653], [0.442, 8.908, 6.513], [6.872, 6.528, 10.67], [8.355, 3.573, 3.96], [2.895, 1.709, 5.047], [2.455, 4.045, 6.449], [7.76, 9.804, 1.962], [3.264, 9.251, 9.463], [10.631, 10.394, 0.027], [6.527, 0.837, 7.747], [1.674, 1.644, 2.493], [10.341, 5.482, 3.398], [9.047, 9.976, 5.64], [4.118, 2.614, 1.412], [4.848, 5.236, 0.028], [6.796, 5.698, 8.065], [9.29, 8.227, 3.538], [0.901, 10.774, 8.322], [5.288, 2.806, 4.168], [6.528, 7.523, 2.598], [0.068, 1.182, 5.854], [5.138, 0.398, 9.964], [8.761, 1.386, 7.014], [10.356, 3.935, 6.351], [2.561, 0.387, 0.151], [0.714, 2.12, 10.449], [8.679, 7.256, 8.939], [2.082, 10.287, 4.756], [7.547, 5.945, 4.633], [1.981, 4.061, 0.462], [6.977, 9.595, 4.32], [3.544, 0.531, 7.612], [3.462, 8.876, 6.377], [1.113, 4.444, 8.802], [10.485, 5.791, 10.691], [6.935, 9.137, 6.908], [7.254, 9.479, 10.183], [9.292, 0.722, 1.923], [6.09, 4.563, 2.652], [8.144, 1.05, 4.434], [5.168, 4.887, 5.579], [2.563, 4.373, 3.889], [7.361, 3.523, 6.211], [9.854, 3.557, 1.126], [4.183, 9.083, 3.526], [5.583, 8.066, 8.926], [9.248, 3.335, 9.109], [6.322, 3.011, 8.884], [7.244, 2.478, 1.728], [4.759, 8.842, 1.055], [9.121, 9.901, 8.303], [4.632, 2.75, 6.927], [10.429, 2.397, 3.835], [0.807, 6.172, 5.454], [4.373, 5.081, 8.396], [2.597, 6.387, 10.174]], "Ta": [[5.983, 6.041, 1.544], [5.84, 4.236, 7.265], [8.775, 6.467, 3.333], [10.751, 3.761, 10.154], [9.014, 2.544, 2.376], [3.084, 7.969, 2.349], [8.806, 10.276, 0.33], [3.606, 10.715, 5.85], [2.345, 2.094, 0.84], [7.204, 10.788, 6.112], [8.934, 10.173, 3.636], [1.472, 9.962, 9.902], [5.9, 9.444, 2.773], [1.867, 7.84, 6.07], [9.404, 2.615, 5.525], [4.725, 1.653, 8.63]], "Ti": [[1.103, 0.946, 4.178], [1.155, 7.064, 0.109], [1.135, 4.996, 6.999], [3.584, 3.402, 5.11], [7.937, 1.995, 8.692], [8.844, 6.768, 10.694], [7.72, 8.731, 8.546], [1.358, 5.74, 3.674], [5.548, 2.256, 2.41], [5.608, 6.291, 9.256], [10.367, 10.462, 7.038], [3.235, 4.675, 10.041], [6.643, 4.306, 4.483], [4.894, 9.4, 10.115]]}}, "structure_relaxed_by_dft": {"cubic_cell_side_angstrom": 10.775, "positions_angstrom": {"O": [[2.231, 7.482, 4.06], [5.387, 0.272, 5.409], [1.931, 8.694, 0.973], [0.717, 8.184, 9.559], [1.599, 6.494, 1.961], [3.498, 2.721, 9.587], [9.273, 8.239, 0.572], [8.203, 1.073, 10.133], [5.472, 0.427, 2.432], [4.197, 6.493, 2.186], [10.771, 10.404, 3.572], [2.062, 6.638, 7.41], [8.158, 5.77, 1.58], [0.351, 8.785, 6.602], [6.801, 6.598, 10.618], [8.35, 3.578, 3.954], [2.911, 1.617, 4.976], [2.432, 3.986, 6.406], [7.708, 9.801, 1.946], [3.26, 9.195, 9.427], [10.58, 10.365, 0.004], [6.498, 0.83, 7.745], [1.684, 1.605, 2.503], [10.266, 5.514, 3.347], [9.039, 9.954, 5.62], [4.118, 2.617, 1.396], [4.825, 5.206, 0.008], [6.746, 5.678, 8.035], [9.256, 8.209, 3.495], [0.928, 10.752, 8.282], [5.28, 2.776, 4.146], [6.577, 7.478, 2.587], [0.072, 1.21, 5.869], [5.112, 0.414, 9.973], [8.714, 1.395, 6.995], [10.312, 3.966, 6.354], [2.577, 0.378, 0.163], [0.736, 2.1, 10.374], [8.638, 7.225, 8.866], [1.949, 10.156, 4.976], [7.498, 5.925, 4.612], [1.961, 4.059, 0.486], [6.975, 9.554, 4.31], [3.565, 0.461, 7.589], [3.527, 8.744, 6.343], [1.199, 4.438, 8.794], [10.442, 5.77, 10.616], [6.924, 9.096, 6.857], [7.185, 9.445, 10.133], [9.301, 0.696, 1.926], [6.079, 4.512, 2.625], [8.119, 1.069, 4.408], [5.116, 4.862, 5.53], [2.544, 4.337, 3.864], [7.323, 3.506, 6.192], [9.856, 3.522, 1.118], [4.136, 9.091, 3.537], [5.548, 8.061, 8.843], [9.208, 3.349, 9.057], [6.271, 3.011, 8.854], [7.245, 2.445, 1.711], [4.738, 8.774, 1.07], [9.078, 9.902, 8.325], [4.59, 2.723, 6.894], [10.423, 2.386, 3.841], [0.822, 6.157, 5.42], [4.322, 5.063, 8.34], [2.636, 6.406, 10.138]], "Ta": [[5.938, 5.994, 1.51], [5.782, 4.227, 7.219], [8.663, 6.474, 3.266], [10.718, 3.747, 10.106], [9.005, 2.522, 2.382], [3.064, 7.959, 2.322], [8.749, 10.243, 0.313], [3.619, 10.585, 5.836], [2.342, 2.085, 0.848], [7.194, 10.768, 6.078], [8.927, 10.137, 3.614], [1.47, 9.924, 9.876], [5.885, 9.384, 2.779], [1.831, 7.854, 6.015], [9.376, 2.63, 5.534], [4.702, 1.636, 8.604]], "Ti": [[1.097, 0.938, 4.214], [1.153, 7.03, 0.092], [1.163, 5.001, 6.975], [3.565, 3.349, 5.071], [7.888, 2.003, 8.666], [8.789, 6.735, 10.616], [7.678, 8.709, 8.493], [1.327, 5.716, 3.637], [5.543, 2.233, 2.39], [5.543, 6.294, 9.199], [10.339, 10.407, 7.038], [3.161, 4.653, 9.962], [6.621, 4.276, 4.454], [4.885, 9.37, 10.081]]}}, "run_times": ["melt and quench on the learned potential PET-MAD-S 1.6 (with VASP's single points, to correct its pressure), 6 runs (98 to 101 atoms): 5,192 to 10,339 s each on 4 vCPUs (AMD EPYC).", "r²SCAN+rVV10 relaxation in VASP, 6 runs (98 to 101 atoms): 1,023 to 1,956 s each on 16 vCPUs (AMD EPYC).", "r²SCAN response to a field in VASP, 4 runs (98 to 101 atoms): 1,906 to 3,071 s each on 16 vCPUs (AMD EPYC).", "r²SCAN+rVV10 force constants in VASP, 4 runs (98 to 101 atoms): 515 to 1,250 s each on 16 vCPUs (AMD EPYC).", "r²SCAN+rVV10 elastic constants in VASP, 6 runs (98 to 101 atoms): 950 to 1,546 s each on 16 vCPUs (AMD EPYC).", "HSE06 levels in VASP, 4 runs (98 to 101 atoms): 193 to 341 s each on 16 vCPUs (AMD EPYC, Intel Xeon).", "r²SCAN optical spectrum in VASP, 4 runs (98 to 101 atoms): 509 to 967 s each on 16 vCPUs (AMD EPYC, Intel Xeon).", "r²SCAN response to a field in VASP (again, by damped steps, as the Born charges had missed their sum rule) (98 atoms): 3,509 s on 16 vCPUs (AMD EPYC)."]}